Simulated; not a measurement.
{"material": "VSi₂ on AlP(110)", "family": "semiconductors under one contact", "design": {"semiconductor": "AlP", "face": "(110)", "contact": "VSi2"}, "name": "VSi₂ on AlP(110)", "semiconductor": "AlP", "semiconductor_face": "(110)", "contact": "VSi2", "contact_structure": "CrSi₂ type", "contact_space_group": "P6_222", "spin": "none, so any magnetic order is left out", "terminating_element": null, "segregated_element": null, "method": "Periodic cells of alternating semiconductor and contact, each with two interfaces and its own orientation of the contact, which takes the strain. The learned potential PET-MAD chose each cell's endings and arrangement. Our DFT code then relaxed all but the semiconductor's middle in r²SCAN (PAW, 480 eV). A barrier joins r²SCAN's Fermi level to the bulk's HSE06 band edges through the electrostatic potential in that middle, with spin–orbit coupling in the valence edge. It and the interface energy are means of the cell's two interfaces. The interface energy is against the bulk semiconductor and the strained contact, whose strain energy is the learned potential's, at the chemical potentials given, which are in the middle of any range that is left free, and against the pure element for any added atoms. That with no reservoir has each cell at the potentials that favour it least, of those that the two crystals allow. A relaxation has settled once its forces are under 0.12 eV/Å and the next step promises under 0.03 eV, or once they are under 0.35 eV/Å and two steps have gained under 0.03 eV.", "check_against_measurements": {"summary": "The calculated electron barriers were compared with 84 published values, for cleanly laid metals and a few silicides on 16 semiconductors, and their difference between two semiconductors under one contact was 0.42 eV off (root mean square), or 0.38 eV without two partly finished cases. Diamond, SiC, GaN and ZnO were then set aside, as their barriers had been 0.6 to 1.2 eV off in separate checks of changing the contact, and on the other eleven it was 0.30 eV off, against 0.58 eV for predicting none, with barriers that were 0.16 eV too low on average, and nearly 0.4 eV on ZnS, ZnTe and CdTe. The difference between two contacts on one III–V crystal was worse than predicting none, and so was that between two nitrides or other such compounds on Si or Ge. On Ge, counting a later comparison, six of the seven contacts that were calculated under 0.35 eV measure 0.49 to 0.60. The ordered alloys, InAs, GaSb, AlSb, AlP, BP, BAs, BeTe, CdSe, the polar faces of CdS, compound contacts on any of these but Si and Ge, hole barriers, interface energies and the effect of changing the face are unchecked.", "properties": {"electron barrier": {"bar": "missed, with an error in a change of 0.42 eV, against a bar of 0.40 and 1.50 for predicting no change, once two partly finished cases are counted", "least_change_taken_as_resolved": "0.45 eV"}}, "failed": {"a barrier's change between two contacts on one III–V crystal": "an error in a change of 0.22 eV, against a bar of 0.40 and 0.17 for predicting no change", "a barrier's change between two nitrides or other such compounds on Si or Ge": "an error in a change of 0.36 eV, against a bar of 0.40 and 0.26 for predicting no change"}}, "notes": ["with one cell, the barrier is that of the arrangement found, and another search could give a different one", "every interface is clean and at 0 K; the search lets the outer 3 to 4 Å of each crystal mix, which for a reactive metal can take up most or all of the contact, as that may be only 11 Å thick", "the search is short and can miss the lowest arrangement, and the barriers have no image lowering or band bending", "the k-mesh is shifted to leave out the zone's centre, so states at a band's very edge aren't sampled; a negative barrier means that the Fermi level lies in the band, and its size is rough", "VASP supplied the band edges' small steps from the k-mesh to the true extrema, and the spin–orbit shift"], "electron_barrier_eV": 0.9, "hole_barrier_eV": 1.36, "hse06_band_gap_eV": 2.26, "interface_energy_J_per_m2": 1.78, "interface_energy_with_no_reservoir_J_per_m2": 2.11, "values_are": "means over the cells", "cells_without_a_result": 0, "barrier_standard_error_eV": 0.14, "barrier_standard_error_is": "from the 0.14 eV by which such a contact's cells usually scatter", "chemical_potentials_against_the_elements_eV": {"Al": -0.75, "P": -0.75, "V": -0.7, "Si": -0.35}, "cells": [{"contact_face": "(10-10)", "contact_strains_percent": [-0.1, -1.4], "area_angstrom2": 84.7, "formula": "Al60P61Si58V33", "electron_barrier_eV": 0.9, "hole_barrier_eV": 1.36, "interface_energy_J_per_m2": 1.78, "k_mesh": [4, 2, 1], "largest_force_eV_per_angstrom": 0.057, "relaxation_settled": true, "thickest_mixed_layer_angstrom": 0.2, "contact_atoms": 91, "contact_atoms_over_3.6_angstrom_from_the_semiconductors": 57, "structure_from_the_learned_potential": {"lattice_angstrom": [[7.738, 0.0, 0.0], [0.0, 10.944, 0.0], [1.319, -1.812, 42.711]], "species": ["Si", "Si", "Si", "Si", "Si", "Si", "V", "V", "V", "Si", "Si", "Si", "Si", "Si", "Si", "Si", "Si", "Si", "V", "V", "V", "V", "V", "V", "P", "Si", "Si", "P", "P", "Al", "Al", "P", "Al", "P", "Al", "P", "Al", "Al", "Al", "P", "Al", "P", "P", "P", "P", "Al", "Al", "P", "P", "Al", "Al", "Al", "Al", "Al", "Al", "P", "P", "P", "P", "Al", "P", "Al", "P", "Al", "P", "Al", "P", "Al", "P", "Al", "P", "Al", "P", "Al", "P", "Al", "P", "Al", "P", "Al", "P", "Al", "P", "Al", "P", "Al", "P", "Al", "P", "Al", "P", "Al", "P", "Al", "P", "Al", "P", "Al", "P", "Al", "P", "Al", "P", "Al", "P", "Al", "P", "Al", "P", "Al", "P", "Al", "P", "Al", "P", "P", "P", "P", "P", "Al", "Al", "Al", "Al", "Al", "Al", "P", "P", "Al", "Al", "P", "P", "P", "P", "Al", "P", "Al", "Al", "P", "Al", "Al", "Al", "P", "P", "Al", "Al", "P", "P", "Si", "Si", "V", "V", "V", "V", "V", "V", "Si", "Si", "Si", "Si", "Si", "Si", "Si", "Si", "Si", "V", "V", "V", "Si", "Si", "Si", "Si", "Si", "Si", "Si", "Si", "Si", "V", "V", "V", "V", "V", "V", "Si", "Si", "Si", "Si", "Si", "Si", "Si", "Si", "Si", "V", "V", "V", "Si", "Si", "Si", "Si", "Si", "Si", "Si", "Si", "Si", "V", "V", "V", "V", "V", "V", "Si", "Si", "Si"], "cartesian_positions_angstrom": [[7.382, 1.048, -18.136], [2.646, 0.452, -18.128], [0.075, 4.122, -18.13], [4.817, 4.711, -18.102], [5.216, 7.758, -18.085], [2.252, 8.333, -18.082], [5.009, 0.766, -17.474], [7.606, 8.06, -17.462], [2.453, 4.398, -17.464], [1.404, 2.242, -16.909], [6.074, 2.918, -16.9], [0.9, 10.25, -16.813], [6.554, 5.876, -16.782], [3.967, 9.538, -16.745], [3.501, 6.553, -16.674], [3.761, 2.572, -16.28], [1.132, 6.139, -16.156], [6.284, 10.018, -16.038], [0.089, 3.933, -15.567], [5.356, 7.781, -15.551], [2.616, 0.497, -15.545], [7.417, 1.208, -15.532], [2.101, 8.351, -15.512], [4.875, 4.677, -15.482], [7.549, 8.244, -15.092], [2.46, 4.151, -14.936], [4.99, 0.873, -14.876], [6.01, 2.904, -14.151], [1.494, 2.068, -14.058], [3.807, 9.644, -13.988], [0.731, 10.258, -13.987], [5.678, 6.574, -13.529], [0.1, 5.514, -13.479], [1.969, 7.03, -13.404], [3.67, 5.484, -13.155], [0.028, 9.556, -11.741], [5.839, 2.961, -11.706], [1.788, 2.728, -11.68], [5.829, 8.1, -11.622], [3.953, 9.519, -11.612], [1.976, 8.238, -11.429], [0.034, 4.249, -11.475], [3.755, 4.006, -11.404], [5.837, 1.418, -9.833], [1.913, 1.317, -9.773], [7.715, 10.918, -9.775], [3.914, 10.988, -9.755], [5.813, 6.824, -9.631], [1.957, 6.851, -9.546], [3.861, 5.463, -9.551], [0.027, 5.517, -9.53], [1.938, 2.691, -7.781], [5.821, 2.71, -7.791], [5.793, 8.234, -7.733], [1.947, 8.272, -7.688], [7.724, 9.602, -7.781], [3.885, 9.637, -7.777], [0.016, 4.069, -7.69], [3.877, 4.058, -7.68], [-0.004, -0.002, -5.816], [5.804, 6.845, -5.81], [0.004, 5.476, -5.786], [5.811, 1.371, -5.826], [3.878, 0.01, -5.806], [1.941, 6.85, -5.794], [3.872, 5.472, -5.784], [1.934, 1.358, -5.817], [1.935, 2.736, -3.869], [0.0, 9.576, -3.869], [1.935, 8.208, -3.869], [0.0, 4.104, -3.869], [5.804, 2.736, -3.869], [3.869, 9.576, -3.869], [5.804, 8.208, -3.869], [3.869, 4.104, -3.869], [3.869, 5.472, -1.935], [1.935, 1.368, -1.935], [3.869, 10.944, -1.935], [1.935, 6.84, -1.935], [0.0, 5.472, -1.935], [5.804, 1.368, -1.935], [0.0, 10.944, -1.935], [5.804, 6.84, -1.935], [5.804, 8.208, 0.0], [3.869, 4.104, 0.0], [5.804, 2.736, 0.0], [3.869, 9.576, 0.0], [1.935, 8.208, 0.0], [0.0, 4.104, 0.0], [1.935, 2.736, 0.0], [0.0, 9.576, 0.0], [0.0, 0.0, 1.935], [5.804, 6.84, 1.935], [0.0, 5.472, 1.935], [5.804, 1.368, 1.935], [3.869, 0.0, 1.935], [1.935, 6.84, 1.935], [3.869, 5.472, 1.935], [1.935, 1.368, 1.935], [1.935, 2.736, 3.869], [0.0, 9.576, 3.869], [1.935, 8.208, 3.869], [0.0, 4.104, 3.869], [5.804, 2.736, 3.869], [3.869, 9.576, 3.869], [5.804, 8.208, 3.869], [3.869, 4.104, 3.869], [3.866, 5.463, 5.801], [1.928, 1.357, 5.812], [3.869, 0.009, 5.801], [1.936, 6.846, 5.799], [-0.002, 5.475, 5.786], [5.804, 1.367, 5.822], [-0.01, -0.005, 5.816], [5.796, 6.841, 5.807], [0.004, 4.061, 7.678], [3.871, 4.053, 7.711], [3.868, 9.631, 7.762], [7.712, 9.594, 7.774], [1.936, 8.26, 7.703], [5.776, 8.23, 7.729], [1.93, 2.69, 7.774], [5.81, 2.698, 7.792], [0.003, 5.512, 9.512], [3.845, 5.451, 9.599], [1.946, 6.831, 9.56], [5.793, 6.818, 9.621], [3.889, 10.963, 9.745], [7.712, 10.909, 9.767], [1.902, 1.32, 9.757], [5.813, 1.4, 9.828], [7.711, 4.252, 11.452], [3.706, 4.051, 11.51], [1.982, 8.145, 11.496], [3.935, 9.492, 11.593], [5.822, 8.085, 11.615], [1.749, 2.745, 11.648], [0.062, 9.506, 11.695], [5.786, 2.945, 11.686], [3.5, 5.404, 13.405], [7.693, 5.511, 13.465], [5.582, 6.612, 13.534], [1.818, 7.016, 13.551], [0.916, 10.15, 13.895], [3.907, 9.785, 13.961], [1.417, 2.08, 13.988], [6.078, 2.763, 14.099], [6.324, 9.948, 14.86], [3.781, 2.584, 14.87], [4.95, 4.675, 15.432], [7.413, 1.145, 15.471], [0.053, 3.87, 15.486], [2.298, 8.402, 15.488], [5.235, 7.856, 15.48], [2.616, 0.524, 15.521], [2.42, 4.502, 15.959], [7.654, 8.086, 16.004], [5.027, 0.747, 16.082], [6.635, 5.951, 16.594], [3.543, 6.531, 16.644], [0.966, 10.17, 16.745], [3.951, 9.64, 16.762], [1.395, 2.327, 16.834], [6.109, 2.841, 16.848], [3.758, 2.598, 17.408], [1.191, 6.245, 17.404], [6.331, 9.892, 17.425], [4.839, 4.784, 17.984], [5.281, 7.711, 18.018], [2.25, 8.388, 18.044], [0.112, 4.102, 18.045], [2.68, 0.447, 18.064], [7.407, 1.077, 18.08], [5.044, 0.77, 18.663], [7.626, 8.063, 18.631], [2.487, 4.42, 18.614], [3.969, 9.582, 19.378], [6.556, 5.934, 19.358], [1.393, 2.29, 19.385], [0.96, 10.186, 19.383], [3.546, 6.544, 19.353], [6.125, 2.899, 19.389], [6.334, 9.881, 20.051], [1.18, 6.238, 20.03], [3.757, 2.599, 20.046], [2.669, 0.486, 20.684], [5.25, 7.773, 20.678], [0.094, 4.141, 20.683], [2.267, 8.339, 20.685], [4.848, 4.703, 20.676], [7.425, 1.048, 20.692], [5.045, 0.769, 21.324], [7.625, 8.06, 21.326], [2.471, 4.419, 21.321], [0.949, 10.21, 21.952], [3.532, 6.562, 21.967], [6.111, 2.926, 21.963], [3.987, 9.555, 21.958], [6.565, 5.917, 21.969], [1.411, 2.271, 21.955], [3.76, 2.602, 22.594], [6.34, 9.882, 22.593], [1.18, 6.24, 22.59], [2.684, 0.458, 23.257], [5.257, 7.754, 23.292], [0.107, 4.113, 23.288], [7.412, 1.081, 23.261], [2.245, 8.363, 23.283], [4.839, 4.724, 23.298], [5.048, 0.773, 23.952], [7.616, 8.061, 24.01], [2.477, 4.422, 23.997]]}, "structure_relaxed_in_r2scan": {"lattice_angstrom": [[7.738, 0.0, 0.0], [0.0, 10.944, 0.0], [1.309, -1.808, 42.754]], "species": ["Si", "Si", "Si", "Si", "Si", "Si", "V", "V", "V", "Si", "Si", "Si", "Si", "Si", "Si", "Si", "Si", "Si", "V", "V", "V", "V", "V", "V", "P", "Si", "Si", "P", "P", "Al", "Al", "P", "Al", "P", "Al", "P", "Al", "Al", "Al", "P", "Al", "P", "P", "P", "P", "Al", "Al", "P", "P", "Al", "Al", "Al", "Al", "Al", "Al", "P", "P", "P", "P", "Al", "P", "Al", "P", "Al", "P", "Al", "P", "Al", "P", "Al", "P", "Al", "P", "Al", "P", "Al", "P", "Al", "P", "Al", "P", "Al", "P", "Al", "P", "Al", "P", "Al", "P", "Al", "P", "Al", "P", "Al", "P", "Al", "P", "Al", "P", "Al", "P", "Al", "P", "Al", "P", "Al", "P", "Al", "P", "Al", "P", "Al", "P", "Al", "P", "P", "P", "P", "P", "Al", "Al", "Al", "Al", "Al", "Al", "P", "P", "Al", "Al", "P", "P", "P", "P", "Al", "P", "Al", "Al", "P", "Al", "Al", "Al", "P", "P", "Al", "Al", "P", "P", "Si", "Si", "V", "V", "V", "V", "V", "V", "Si", "Si", "Si", "Si", "Si", "Si", "Si", "Si", "Si", "V", "V", "V", "Si", "Si", "Si", "Si", "Si", "Si", "Si", "Si", "Si", "V", "V", "V", "V", "V", "V", "Si", "Si", "Si", "Si", "Si", "Si", "Si", "Si", "Si", "V", "V", "V", "Si", "Si", "Si", "Si", "Si", "Si", "Si", "Si", "Si", "V", "V", "V", "V", "V", "V", "Si", "Si", "Si"], "cartesian_positions_angstrom": [[7.392, 1.063, -18.148], [2.659, 0.438, -18.139], [0.082, 4.108, -18.142], [4.814, 4.718, -18.112], [5.218, 7.751, -18.083], [2.264, 8.335, -18.086], [5.021, 0.764, -17.504], [7.614, 8.055, -17.487], [2.453, 4.408, -17.504], [1.433, 2.235, -16.93], [6.079, 2.912, -16.91], [0.89, 10.259, -16.831], [6.578, 5.855, -16.806], [3.974, 9.536, -16.751], [3.497, 6.554, -16.677], [3.778, 2.563, -16.274], [1.141, 6.139, -16.198], [6.281, 10.035, -16.039], [0.093, 3.907, -15.567], [5.366, 7.764, -15.553], [2.63, 0.466, -15.584], [7.446, 1.227, -15.55], [2.093, 8.374, -15.52], [4.886, 4.7, -15.478], [7.545, 8.293, -15.09], [2.468, 4.168, -14.967], [5.002, 0.863, -14.877], [5.985, 2.886, -14.152], [1.54, 2.09, -14.097], [3.871, 9.645, -13.984], [0.712, 10.315, -13.971], [5.666, 6.552, -13.525], [0.104, 5.484, -13.462], [1.923, 7.04, -13.385], [3.634, 5.489, -13.146], [0.027, 9.566, -11.744], [5.824, 2.936, -11.711], [1.803, 2.714, -11.709], [5.841, 8.088, -11.633], [3.966, 9.512, -11.616], [1.978, 8.254, -11.422], [0.026, 4.216, -11.474], [3.752, 4.006, -11.395], [5.833, 1.414, -9.83], [1.917, 1.316, -9.787], [7.715, 10.92, -9.782], [3.914, 10.98, -9.766], [5.816, 6.816, -9.638], [1.956, 6.849, -9.549], [3.862, 5.462, -9.557], [0.028, 5.504, -9.541], [1.942, 2.688, -7.795], [5.821, 2.707, -7.796], [5.799, 8.23, -7.742], [1.947, 8.268, -7.692], [7.727, 9.604, -7.785], [3.886, 9.632, -7.782], [0.018, 4.064, -7.693], [3.878, 4.058, -7.685], [-0.002, -0.002, -5.819], [5.805, 6.846, -5.812], [0.005, 5.473, -5.793], [5.811, 1.372, -5.824], [3.879, 0.006, -5.811], [1.941, 6.85, -5.794], [3.873, 5.47, -5.79], [1.937, 1.362, -5.822], [1.935, 2.736, -3.869], [0.0, 9.576, -3.869], [1.935, 8.208, -3.869], [0.0, 4.104, -3.869], [5.804, 2.736, -3.869], [3.869, 9.576, -3.869], [5.804, 8.208, -3.869], [3.869, 4.104, -3.869], [3.869, 5.472, -1.935], [1.935, 1.368, -1.935], [3.869, 10.944, -1.935], [1.935, 6.84, -1.935], [0.0, 5.472, -1.935], [5.804, 1.368, -1.935], [0.0, 10.944, -1.935], [5.804, 6.84, -1.935], [5.804, 8.208, 0.0], [3.869, 4.104, 0.0], [5.804, 2.736, 0.0], [3.869, 9.576, 0.0], [1.935, 8.208, 0.0], [0.0, 4.104, 0.0], [1.935, 2.736, 0.0], [0.0, 9.576, 0.0], [0.0, 0.0, 1.935], [5.804, 6.84, 1.935], [0.0, 5.472, 1.935], [5.804, 1.368, 1.935], [3.869, 0.0, 1.935], [1.935, 6.84, 1.935], [3.869, 5.472, 1.935], [1.935, 1.368, 1.935], [1.935, 2.736, 3.869], [0.0, 9.576, 3.869], [1.935, 8.208, 3.869], [0.0, 4.104, 3.869], [5.804, 2.736, 3.869], [3.869, 9.576, 3.869], [5.804, 8.208, 3.869], [3.869, 4.104, 3.869], [3.869, 5.465, 5.802], [1.933, 1.36, 5.811], [3.874, 0.005, 5.809], [1.938, 6.849, 5.802], [0.001, 5.474, 5.792], [5.806, 1.369, 5.821], [-0.006, -0.004, 5.816], [5.8, 6.843, 5.809], [0.006, 4.068, 7.692], [3.876, 4.056, 7.71], [3.875, 9.626, 7.773], [7.718, 9.592, 7.771], [1.942, 8.257, 7.712], [5.784, 8.225, 7.739], [1.934, 2.696, 7.771], [5.815, 2.699, 7.794], [0.013, 5.51, 9.542], [3.855, 5.447, 9.605], [1.959, 6.834, 9.576], [5.798, 6.822, 9.643], [3.898, 10.968, 9.753], [7.722, 10.908, 9.759], [1.91, 1.322, 9.741], [5.822, 1.398, 9.82], [7.717, 4.242, 11.478], [3.721, 4.05, 11.504], [2.007, 8.153, 11.51], [3.951, 9.521, 11.62], [5.832, 8.098, 11.635], [1.768, 2.739, 11.628], [0.08, 9.514, 11.688], [5.792, 2.925, 11.686], [3.517, 5.422, 13.384], [7.718, 5.517, 13.48], [5.586, 6.616, 13.554], [1.822, 7.025, 13.565], [0.91, 10.322, 13.821], [3.968, 9.817, 13.983], [1.441, 1.973, 13.922], [6.007, 2.663, 14.084], [6.393, 9.93, 14.89], [3.772, 2.576, 14.842], [4.99, 4.658, 15.434], [7.422, 1.163, 15.478], [-0.052, 3.864, 15.47], [2.343, 8.422, 15.498], [5.209, 7.874, 15.505], [2.629, 0.519, 15.546], [2.377, 4.489, 15.954], [7.67, 8.082, 16.053], [5.032, 0.729, 16.04], [6.616, 5.971, 16.628], [3.545, 6.506, 16.633], [0.954, 10.179, 16.717], [3.956, 9.669, 16.792], [1.37, 2.344, 16.813], [6.097, 2.795, 16.865], [3.737, 2.604, 17.372], [1.207, 6.266, 17.397], [6.327, 9.885, 17.45], [4.841, 4.779, 17.991], [5.274, 7.709, 18.018], [2.257, 8.41, 18.048], [0.09, 4.117, 18.037], [2.665, 0.456, 18.069], [7.413, 1.064, 18.077], [5.042, 0.775, 18.665], [7.63, 8.07, 18.645], [2.47, 4.42, 18.604], [3.972, 9.591, 19.386], [6.556, 5.943, 19.36], [1.382, 2.3, 19.39], [0.957, 10.191, 19.396], [3.535, 6.539, 19.354], [6.124, 2.899, 19.392], [6.333, 9.883, 20.06], [1.179, 6.246, 20.049], [3.751, 2.605, 20.047], [2.662, 0.491, 20.699], [5.245, 7.773, 20.69], [0.087, 4.143, 20.694], [2.268, 8.35, 20.696], [4.849, 4.708, 20.684], [7.422, 1.052, 20.703], [5.042, 0.774, 21.334], [7.627, 8.067, 21.341], [2.467, 4.425, 21.332], [0.951, 10.215, 21.977], [3.53, 6.565, 21.991], [6.11, 2.925, 21.983], [3.983, 9.56, 21.98], [6.56, 5.919, 21.986], [1.401, 2.279, 21.977], [3.756, 2.606, 22.604], [6.34, 9.883, 22.613], [1.172, 6.251, 22.616], [2.687, 0.466, 23.28], [5.262, 7.753, 23.318], [0.103, 4.118, 23.314], [7.408, 1.09, 23.29], [2.243, 8.37, 23.301], [4.834, 4.729, 23.321], [5.049, 0.774, 23.972], [7.618, 8.069, 24.04], [2.473, 4.421, 24.005]]}}], "notes_on_the_results": {"notes": ["the search could add or remove atoms at the chemical potentials given, as if from a reservoir, and the interface energy includes what that gained; had the two crystals been their only source, with pure elements left over, the same cells would give 2.11 J/m², or less if those elements reacted in turn"]}, "run_times": ["structure search with the learned potential PET-MAD, 3 runs (141 to 240 atoms): 707 to 1,480 s each on 16 vCPUs (AMD EPYC).", "r²SCAN relaxation in our DFT code (212 atoms): 317 s on 16 vCPUs (Intel Xeon).", "r²SCAN single point in our DFT code (212 atoms): 878 s on 16 vCPUs (AMD EPYC)."]}